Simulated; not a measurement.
{"formula": "Ti12CuAl3", "space_group": "P4/mmm", "property": "electric field gradients and quadrupole couplings", "method": {"name": "r²SCAN", "program": "dft", "known_error": "In our tests on 74 crystals, none a known magnet or with a U, 83 quadrupole couplings lay typically 10% from the measured ones, but small ones can be far off, and in four salts with nearly degenerate d orbitals Fe's Mössbauer splittings were mostly 1.6 to 3 times too large."}, "notes": ["The gradients are for atoms at rest. Vzz is the tensor's principal value of largest size. A coupling is the size of eQVzz/h, for the isotope's tabulated quadrupole moment Q (Stone, IAEA, INDC(NDS)-0833, 2021). A site's number counts its element's sites in the structure's order.", "The remaining notes are on the crystal's structure and ground state.", "r²SCAN can give a metal moments that are too large, or that the real one lacks, and can choose the wrong order."], "caution": "Some of these results are doubtful; see the notes after them.", "structure": {"cell": {"a": 4.026, "c": 16.133}, "sites": [["Ti", "1a", 0, 0, 0], ["Ti", "1b", 0, 0, 0.5], ["Ti", "2g", 0, 0, 0.2455], ["Ti", "4i", 0, 0.5, 0.122], ["Ti", "4i", 0, 0.5, 0.3741], ["Cu", "1c", 0.5, 0.5, 0], ["Al", "1d", 0.5, 0.5, 0.5], ["Al", "2h", 0.5, 0.5, 0.2461]], "relaxed_in": "r²SCAN", "starting_structure": "a calculated one from the Alexandria database"}, "values": {"sites": {"Ti1": {"Vzz_1e21_V_per_m2": -0.54, "asymmetry": 0.31, "isotope": "49Ti", "quadrupole_coupling_size_MHz": 3.25, "highest_NQR_line_MHz": 0.689}, "Ti2": {"Vzz_1e21_V_per_m2": -1.91, "asymmetry": 0.28, "isotope": "49Ti", "quadrupole_coupling_size_MHz": 11.4, "highest_NQR_line_MHz": 2.42}, "Ti3": {"Vzz_1e21_V_per_m2": -2.18, "asymmetry": 0.18, "isotope": "49Ti", "quadrupole_coupling_size_MHz": 13.0, "highest_NQR_line_MHz": 2.78}, "Ti4": {"Vzz_1e21_V_per_m2": -0.78, "asymmetry": 0.46, "isotope": "49Ti", "quadrupole_coupling_size_MHz": 4.67, "highest_NQR_line_MHz": 0.978}, "Ti5": {"Vzz_1e21_V_per_m2": -1.82, "asymmetry": 0.29, "isotope": "49Ti", "quadrupole_coupling_size_MHz": 10.9, "highest_NQR_line_MHz": 2.31}, "Cu": {"Vzz_1e21_V_per_m2": 0.35, "asymmetry": 0.44, "Vzz_axis": "at right angles to c", "isotope": "63Cu", "quadrupole_coupling_size_MHz": 1.88, "highest_NQR_line_MHz": 0.969}, "Al1": {"Vzz_1e21_V_per_m2": -0.09, "asymmetry": 0.63, "isotope": "27Al", "quadrupole_coupling_size_MHz": 0.312, "highest_NQR_line_MHz": 0.088}, "Al2": {"Vzz_1e21_V_per_m2": 0.09, "asymmetry": 0.19, "isotope": "27Al", "quadrupole_coupling_size_MHz": 0.333, "highest_NQR_line_MHz": 0.099}}}, "ground_state": {"method": "r²SCAN", "program": "dft", "energy_above_hull_meV_per_atom": 44, "magnetic_order": "antiferromagnetic"}, "notes_on_the_results": {"notes": ["At Cu, a coarser mesh of k-points changes the gradient by 10%.", "By Löwdin's projections, Cu's d orbitals hold 9.63 electrons, and dxy + dx²−y² − (dxz + dyz)/2 − dz² is 0.00, with z along the axis of Vzz. These counts move charge from anions to cations, so they compare only between sites with like neighbours, and to about 0.03 electron. A positive imbalance makes Vzz more positive, but uneven p orbitals, which aren't counted, often outweigh it.", "At Ti1, Ti2, Ti3, Ti4, Ti5, Al1 and Al2, a coarser mesh of k-points may change the gradient by up to a quarter, or by 0.04 × 10²¹ V/m² where it is small.", "The gradients are those of the magnetic state, whose order, uneven filling of the orbitals or slight distortion can give a site a gradient or an asymmetry that the structure's symmetry forbids. Where it makes a site's atoms differ, the largest is given. Vzz runs from −0.78 to +0.67 at Ti4 and from −1.82 to −1.69 at Ti5. An NQR line leaves out the hyperfine field of that order, which would split it.", "The remaining notes are on the crystal's structure and ground state.", "In its magnetic order, a distortion strains the crystal by up to 0.3%, which is averaged out in the structure that is given."]}, "run_times": {"this_property": ["r²SCAN single point with electric field gradients, 2 runs (32 atoms, spin-polarised): 2.7 min (96 k-points) and 4.0 min (200 k-points) on 16 vCPUs (Intel Xeon).", "r²SCAN single point (32 atoms, 396 k-points, spin-polarised): 7.0 min on 16 vCPUs (Intel Xeon).", "Together these used 3.6 vCPU-hours."]}}